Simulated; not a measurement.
{"formula": "Zr2Ni4ZnAl", "space_group": "P-3m1", "property": "plasma frequency and Fermi velocity", "method": {"name": "r²SCAN", "program": "The DFT code and BoltzTraP2 26.3.1", "known_error": "In our tests on 28 metals, its plasma frequencies missed the measured ones by 13% in the median and were mostly too high, most of all in the magnets Fe and FeSn, at 1.7 and 2.6 times the measured."}, "notes": ["BoltzTraP2 interpolated the bands from 202 irreducible k-points. The sums over the Fermi surface are at 300 K, without spin–orbit coupling. The plasma frequency is Drude's, unscreened. All electrons are taken to have one mean free path λ, which isn't calculated. Correlations that make electrons heavier are left out."], "values": {"plasma_frequency_eV": 4.38, "rms_fermi_velocity_1e5_m_per_s": 3.87, "resistivity_times_mean_free_path_1e-16_ohm_m2": 10.6, "lowest_plasma_frequency_eV": 4.1, "highest_plasma_frequency_eV": 4.51, "resistivity_times_mean_free_path_along_best_axis_1e-16_ohm_m2": 10.1, "resistivity_times_mean_free_path_along_worst_axis_1e-16_ohm_m2": 11.8}, "structure": {"cell": {"a": 4.067, "c": 8.023}, "sites": [["Zr", "2d", "1/3", "2/3", 0.2484], ["Ni", "2d", "1/3", "2/3", 0.5839], ["Ni", "2d", "1/3", "2/3", 0.9151], ["Zn", "1a", 0, 0, 0], ["Al", "1b", 0, 0, 0.5]], "relaxed_in": "r²SCAN", "starting_structure": "a calculated one from the Open Quantum Materials Database"}, "ground_state": {"method": "r²SCAN", "program": "dft", "energy_above_hull_meV_per_atom": 4, "magnetic_order": "none"}, "notes_on_the_results": {"notes": ["The plasma frequency is 4.51 eV in the ab plane and 4.10 along c, with a root mean square of 4.38. On their own k-mesh, these sums have 0.70 states per eV and atom at the Fermi level.", "The resistivity times λ is 10.1 × 10⁻¹⁶ Ω m² in the ab plane and 11.8 along c, with a harmonic mean of 10.6."]}, "run_times": {"this_property": ["r²SCAN single point with band energies (8 atoms, 450 k-points, bands at 98 k-points): 20 s on 4 vCPUs (AMD EPYC).", "r²SCAN single point with band energies, 2 runs (8 atoms, 450 k-points): 8 s (bands at 202 k-points) and 12 s (bands at 320 k-points) on 16 vCPUs (AMD EPYC).", "BoltzTraP2, band interpolation and Boltzmann transport, 2 runs (8 atoms, 5 bands): 6 s (98 irreducible k-points) and 7 s (202 irreducible k-points) on 4 vCPUs (AMD EPYC).", "Together these used 7.5 vCPU-minutes."]}}